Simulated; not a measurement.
{"formula": "SrF2", "space_group": "Fm-3m", "property": "the electronic and static permittivities, Born charges and optical vibrations at Γ", "method": {"name": "the dielectric response, starting from the crystal as relaxed in revPBE", "program": "our DFT code", "run_in": "revPBE", "as_run": ["Our DFT code calculated the response to a field and the vibrations at Γ by perturbation theory in revPBE, for the relaxed crystal."], "by_quantity": ["birefringence: revPBE, of the electrons alone, at long wavelengths; in size", "refractive index: revPBE, of the electrons alone, at long wavelengths"], "in_general": "Perturbation theory gives the electronic permittivity and, except in most magnets, the Born charges. Where it can't take the ground state's functional, another stands in. Harmonic vibrations give the ions' part. Against measurements, r²SCAN's electronic permittivity was typically 5% off (HSE06's 2%), at worst 31% high or 66% low, and the top frequency 3%. Across 120 crystals, r²SCAN's static permittivity was typically 4% off below 20, and 21% above. Our DFT code gives the electrons' response and force constants. A repeat uses VASP. Our own scripts take slopes where runs give only forces or Berry phases, impose symmetry and sum rules, find the modes, and apply Gonze and Lee's formulas."}, "notes": ["Our DFT code calculated the response to a field and the vibrations at Γ by perturbation theory in revPBE, for the relaxed crystal."], "values": {"electronic_permittivity": 2.17, "static_permittivity": 8.8, "refractive_index": 1.475, "birefringence": 0, "lowest_optical_vibration_at_Γ_in_cm⁻¹": 176, "highest_vibration_at_Γ_without_the_longitudinal_shift_in_cm⁻¹": 258, "highest_vibration_at_Γ_with_the_longitudinal_shift_in_cm⁻¹": 354}, "structure": {"cell": {"a": 5.938}, "sites": [["Sr", "4a", 0, 0, 0], ["F", "8c", 0.25, 0.25, 0.25]], "relaxed_in": "revPBE", "starting_structure": "a measured one from the Crystallography Open Database"}, "notes_on_the_results": {"notes": ["Electronic permittivity ε∞, with the ions held: 2.17. Well below the gap and above the vibrations, the mean gives a refractive index of 1.475.", "Born charges in e, as means over directions: Sr +2.40, F −1.20.", "Static permittivity, with the ions free and the cell held: 8.79. The ions' part comes from the vibration at 176 cm⁻¹, whose kinetic energy is 70% F and 30% Sr.", "Optical vibrations at Γ, without the longitudinal shift, in cm⁻¹: 176* (×3), 258 (×3). Those marked * are infrared-active. The lowest one's kinetic energy is 70% F and 30% Sr, and the highest one's 100% F. With the field that a long polar wave brings, the highest frequency in any direction is 354 cm⁻¹, and that vibration's kinetic energy is 70% F and 30% Sr."]}, "run_times": {"this_calculation": ["Our DFT code, revPBE DFPT Γ-point phonons, permittivity and Born charges with their ground state (3 atoms, 6×6×6 k-mesh): 6 s on 4 vCPUs (Intel Xeon)."]}}